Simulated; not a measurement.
{"formula": "CaPtGe2", "space_group": "Immm", "property": "electric field gradients and quadrupole couplings", "method": {"name": "r²SCAN", "program": "dft", "known_error": "These runs use's own PAW data, which differ from the ground state's."}, "notes": ["The gradients are for atoms at rest. Vzz is the tensor's principal value of largest size. A coupling is the size of eQVzz/h, for the isotope's tabulated quadrupole moment Q (Stone, IAEA, INDC(NDS)-0833, 2021). A site's number counts its element's sites in the structure's order.", "Spin–orbit coupling is left out, which can move the gradients at and beside Pt. In our tests it moved some heavy elements' by next to nothing, and Bi's in Bi₂Se₃ by over half.", "We haven't compared a gradient at Pt with measurement, so the known error doesn't cover it."], "caution": "Some of these results are doubtful; see the notes after them.", "values": {"sites": {"Ca1": {"Vzz_1e21_V_per_m2": 1.72, "asymmetry": 0.31, "isotope": "43Ca", "quadrupole_coupling_size_MHz": 1.7, "highest_NQR_line_MHz": 0.36}, "Ca2": {"Vzz_1e21_V_per_m2": 1.12, "asymmetry": 0.7, "isotope": "43Ca", "quadrupole_coupling_size_MHz": 1.1, "highest_NQR_line_MHz": 0.224}, "Pt": {"Vzz_1e21_V_per_m2": -16.3, "asymmetry": 0.59, "Vzz_axis": "towards a neighbouring Ge"}, "Ge1": {"Vzz_1e21_V_per_m2": -10.7, "asymmetry": 0.33, "isotope": "73Ge", "quadrupole_coupling_size_MHz": 50.6, "highest_NQR_line_MHz": 8.35}, "Ge2": {"Vzz_1e21_V_per_m2": 6.89, "asymmetry": 0.95, "isotope": "73Ge", "quadrupole_coupling_size_MHz": 32.6, "highest_NQR_line_MHz": 5.02}, "Ge3": {"Vzz_1e21_V_per_m2": 8.24, "asymmetry": 0.07, "isotope": "73Ge", "quadrupole_coupling_size_MHz": 39.1, "highest_NQR_line_MHz": 6.51}}}, "structure": {"cell": {"a": 4.417, "b": 8.851, "c": 16.109}, "sites": [["Ca", "4g", 0, 0.247, 0], ["Ca", "4i", 0, 0, 0.2028], ["Pt", "8l", 0, 0.2505, 0.3517], ["Ge", "4i", 0, 0, 0.4229], ["Ge", "4j", 0.5, 0, 0.0748], ["Ge", "8l", 0, 0.3511, 0.1974]], "relaxed_in": "r²SCAN", "starting_structure": "a calculated one from the Materials Project"}, "ground_state": {"method": "r²SCAN", "program": "dft", "energy_above_hull_meV_per_atom": 0, "magnetic_order": "none"}, "notes_on_the_results": {"notes": ["By Löwdin's projections in the DFT code, Pt's d orbitals hold 8.95 electrons, and dxy + dx²−y² − (dxz + dyz)/2 − dz² is −0.02, with z along the axis of Vzz. These counts move charge from anions to cations, so they compare only between sites with like neighbours, and to about 0.03 electron. A positive imbalance makes Vzz more positive, but uneven p orbitals, which aren't counted, often outweigh it.", "The gradient at Pt is what is left of large parts that cancel.", "At Ca1, Ca2, Ge1, Ge2 and Ge3, a coarser mesh of k-points may change the gradient by up to a quarter, or by 0.04 × 10²¹ V/m² where it is small.", "Where the asymmetry is near 1, Vzz's sign and axis say little.", "The remaining notes are on the crystal's structure and ground state.", "Learned potentials relaxed some other structures of this formula and put them higher, and DFT didn't calculate them, so one may still be lower."]}, "run_times": {"this_property": ["r²SCAN single point with electric field gradients (16 atoms, 648 k-points): 1.7 min on 4 vCPUs (Intel Xeon).", "r²SCAN single point with electric field gradients on a coarser k-mesh as a check (16 atoms, 288 k-points): 1.9 min on 4 vCPUs (Intel Xeon).", "r²SCAN single point (16 atoms, 288 k-points): 20 s on 16 vCPUs (AMD EPYC).", "Together these used 20 vCPU-minutes."]}}